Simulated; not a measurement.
{"formula": "NaSr2LaS4", "space_group": "P2/m", "property": "effective masses", "method": {"name": "r²SCAN+rVV10 without spin–orbit coupling or phonons, as the bare bands' conductivity masses, averaged over each edge's carriers at 300 K", "program": "The DFT code and BoltzTraP2 26.3.1", "known_error": "In our tests against HSE06 with spin–orbit coupling, r²SCAN's mean masses were 8% off for the electrons of 12 semiconductors and 13% off for the holes of nine, which were mostly too light."}, "notes": ["A carrier's mass is the harmonic mean over directions.", "The distance to the next band is the least at one k-point, among the states within 0.1 eV of the edge.", "The remaining notes are on the crystal's structure and ground state.", "The gap in r²SCAN+rVV10 is typically 20 to 30% too narrow, by our tests."], "structure": {"cell": {"a": 7.194, "b": 4.23, "c": 7.245, "beta": 108.83}, "sites": [["Na", "1a", 0, 0, 0], ["Sr", "1f", 0, 0.5, 0.5], ["Sr", "1g", 0.5, 0, 0.5], ["La", "1e", 0.5, 0.5, 0], ["S", "2m", 0.2559, 0, 0.7595], ["S", "2n", 0.2577, 0.5, 0.2464]], "relaxed_in": "r²SCAN+rVV10", "starting_structure": "a calculated one from the Alexandria database"}, "values": {"electron_mass_mₑ": 0.53, "electron_masses_by_direction_mₑ": {"along [101]": 0.37, "along b": 0.38, "along [10−1]": 3.3}, "electron_density_of_states_mass_mₑ": 0.74, "effective_density_of_conduction_states_at_300_K_per_cm3": 1.6e+19, "conduction_bottom_at": "Γ", "distance_to_the_next_conduction_band_eV": 1.57, "hole_mass_mₑ": 1.5, "hole_masses_by_direction_mₑ": {"at 4° from [101]": 0.99, "along b": 1.6, "at 4° from [10−1]": 2.7}, "hole_density_of_states_mass_mₑ": 3.0, "effective_density_of_valence_states_at_300_K_per_cm3": 1.3e+20, "valence_top_at": "Γ", "distance_to_the_next_valence_band_eV": 0.0}, "ground_state": {"method": "r²SCAN+rVV10", "program": "dft", "energy_above_hull_meV_per_atom": 25, "magnetic_order": "none"}, "run_times": {"this_property": ["r²SCAN+rVV10 single point with band energies, 5 runs (8 atoms, 48 k-points): from 5 s (bands at 78 k-points) to 13 s (bands at 285 k-points) on 16 vCPUs, summing to 42 s.", "r²SCAN+rVV10 single point with band energies, 2 runs (8 atoms, 48 k-points): 7 s (bands at 14 k-points) and 8 s (bands at 1 k-point) on 4 vCPUs (Intel Xeon).", "BoltzTraP2, band interpolation and Boltzmann transport (8 atoms, 5 bands, 607 irreducible k-points): 24 s on 4 vCPUs (Intel Xeon).", "Together these used 14 vCPU-minutes."]}}